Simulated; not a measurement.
{"material": "amorphous Sb₂₀Ag₁₅Ge₁₅Se₅₀", "nominal_atomic_percent": {"Ag": 15.0, "Ge": 15.0, "Sb": 20.0, "Se": 50.0}, "how_its_cells_were_made": "The learned potential PET-MAD-S 1.6 cooled 6 melts of about 100 atoms (starting temperature 1100 to 1200 K) at 8.6 to 9.4 K/ps, under 1 GPa and with its pressure corrected to DFT's, to 45% of their starting temperature, and then to 300 K in a few ps. VASP, in r²SCAN+rVV10 without spin, then relaxed each glass's atoms and volume at 0 K. The melts were cooled under a load, which was chosen to bring six trial glasses near their measured densities. So fast a quench leaves more disorder than a real glass has, and the composition may really crystallise or unmix.", "cell": "Number 3 of 6. One cell's values scatter about the glass's.", "atoms_in_the_cell": {"Ag": 15, "Ge": 15, "Sb": 19, "Se": 49}, "structure": {"method": "A learned potential's quench, last relaxed in r²SCAN+rVV10 by our DFT code.", "cubic_cell_side_angstrom": 13.743, "positions_angstrom": {"Ag": [[12.88, 8.8, 6.15], [11.29, 4.57, 12.0], [4.16, 12.66, 4.99], [4.33, 9.37, 2.82], [4.87, 5.28, 13.62], [6.4, 3.99, 7.73], [6.16, 7.3, 6.87], [2.92, 4.51, 1.62], [5.35, 7.01, 11.39], [7.59, 1.34, 8.3], [2.4, 0.19, 9.2], [3.88, 2.29, 10.85], [1.7, 10.96, 5.48], [9.72, 3.45, 7.93], [9.99, 9.4, 6.38]], "Ge": [[3.67, 2.7, 13.57], [2.39, 1.89, 5.9], [2.68, 7.21, 5.13], [12.65, 9.93, 9.87], [5.07, 4.46, 4.86], [7.69, 6.82, 12.58], [7.18, 2.94, 4.93], [7.48, 3.99, 11.26], [7.47, 8.33, 3.79], [13.43, 11.17, 1.85], [7.74, 9.27, 1.5], [12.75, 2.97, 1.09], [1.96, 9.71, 0.1], [9.47, 5.63, 5.14], [11.74, 12.07, 9.04]], "Sb": [[8.16, 9.17, 9.09], [12.14, 13.06, 5.54], [0.15, 2.38, 9.04], [4.07, 1.99, 7.94], [12.39, 5.91, 3.02], [13.73, 6.32, 8.81], [8.13, 11.83, 0.8], [1.36, 5.16, 12.37], [6.67, 10.87, 12.21], [1.16, 10.13, 8.31], [9.89, 1.31, 2.55], [5.99, 6.06, 2.87], [12.17, 9.31, 12.53], [7.54, 12.91, 4.88], [3.92, 13.19, 1.72], [11.61, 13.55, 12.93], [2.01, 0.61, 12.29], [5.06, 10.92, 7.94], [5.86, 0.29, 11.56]], "Se": [[0.26, 11.17, 12.52], [13.55, 13.19, 7.9], [5.72, 1.39, 0.18], [13.15, 2.55, 12.54], [8.84, 9.48, 11.54], [10.54, 13.51, 10.49], [13.68, 8.72, 1.34], [8.93, 1.8, 6.11], [2.14, 7.84, 8.98], [3.66, 9.3, 5.53], [5.6, 9.05, 0.42], [7.34, 11.67, 9.0], [5.45, 13.71, 7.17], [7.31, 4.43, 13.58], [9.86, 7.77, 4.18], [10.27, 11.98, 7.08], [0.43, 6.64, 5.4], [11.69, 8.22, 8.4], [0.46, 3.13, 6.57], [3.32, 6.87, 2.85], [6.62, 1.16, 3.43], [8.1, 1.75, 10.78], [5.84, 11.59, 3.27], [0.49, 4.09, 2.58], [11.55, 4.57, 5.15], [1.89, 1.25, 1.07], [8.39, 5.75, 7.21], [5.64, 8.46, 9.25], [2.25, 11.12, 2.28], [4.0, 5.71, 6.6], [13.14, 6.68, 11.46], [10.65, 11.27, 0.29], [7.27, 9.58, 5.79], [12.95, 10.8, 4.53], [8.32, 4.46, 3.39], [9.15, 5.66, 10.83], [1.79, 13.64, 4.76], [9.41, 1.06, 13.73], [3.05, 11.43, 9.71], [9.84, 12.59, 3.54], [9.12, 7.43, 0.74], [12.46, 0.88, 2.23], [10.96, 4.49, 1.07], [11.77, 3.82, 9.34], [3.5, 2.93, 3.96], [3.69, 12.35, 12.92], [5.45, 4.51, 10.2], [3.1, 7.02, 12.78], [1.92, 4.35, 9.92]]}}, "density": {"method": "The volume that VASP's r²SCAN+rVV10 gave after the learned potential's quench.", "known_error": "It was about 4% under the measured density in 32 chalcogenide glasses and films.", "g_per_cm3": 5.69}, "thermal_conductivity": {"method": "Calculated by the harmonic theory of Allen and Feldman, in r²SCAN+rVV10 without spin, by our plane-wave PAW DFT code. That relaxed the cell's atoms again at its volume, to 0.003 eV/Å, and found its force constants by perturbation theory, at 420 eV and Γ. They were interpolated to 4×4×4 wavevectors, with the long-ranged forces of the Born charges. A mode's diffusivity sums its couplings to the others by the heat flux, and we gave that sum's delta function a Gaussian's standard deviation of 0.36 meV, which is four spacings of the lower half of the modes. The modes have Bose–Einstein statistics, and the structure is frozen at every temperature. Anharmonicity, the long free paths of sound waves, any electrons' heat and a film's interfaces are left out.", "known_error": "It usually reads low, and it failed its check on changes. For about 35 chalcogenide glasses and films at room temperature, it gave a median of about 0.75 of the measured value, and 0.6 to 1.15 for eight in ten. Most bulk selenides read about 0.7, as did Ge₂Sb₂Te₅, the best-measured film, while one laboratory's films and two Te-rich glasses mostly read high. It followed the changes among bulk Ge–Ga–Se glasses, but among like tellurides it did worse than assuming none. Other temperatures are unchecked, and many such glasses soften or crystallise below 600 K.", "at_300_k_w_per_m_k": 0.195, "along_x_y_and_z_at_300_k_w_per_m_k": [0.189, 0.211, 0.184], "by_temperature_w_per_m_k": {"100 K": 0.176, "150 K": 0.187, "200 K": 0.191, "250 K": 0.194, "300 K": 0.195, "400 K": 0.196, "500 K": 0.197, "600 K": 0.197}}, "dielectric_response": {"method": "Perturbation theory in r²SCAN+rVV10 by our DFT code, on one shifted k-point, with the ions' part from the harmonic modes at Γ. One soft mode can dominate that part in a cell.", "known_error": "These weren't checked against measurements, and defect levels in a quenched cell's gap can inflate them. In 99 chalcogenide cells the electronic constant was a median 6% above that of a method in VASP, and the static one 9%. In this cell, the program warned that the k-points may be too few for this response.", "electronic_dielectric_constant": 13.3, "static_dielectric_constant": 29.9, "mean_born_charges_e": {"Ag": 1.19, "Ge": 2.24, "Sb": 2.98, "Se": -2.2}}, "run_times": ["r²SCAN+rVV10 relaxation, perturbation theory with a field and Allen–Feldman sums in our DFT code (98 atoms): 3,634 s on 16 vCPUs (Intel Xeon)."]}